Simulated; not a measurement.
{"formula": "MoRu7", "space_group": "P-6m2", "property": "electric field gradients and quadrupole couplings", "method": {"name": "r²SCAN", "program": "dft", "known_error": "In our tests on 74 crystals, 83 quadrupole couplings of various elements lay typically 10% from the measured ones, and within 25% four times in five, though small ones can be far off."}, "notes": ["The gradients are for atoms at rest. Vzz is the tensor's principal value of largest size. A coupling is the size of eQVzz/h, for the isotope's tabulated quadrupole moment Q (Stone, IAEA, INDC(NDS)-0833, 2021). A site's number counts its element's sites in the structure's order."], "caution": "Some of these results are doubtful; see the notes after them.", "values": {"sites": {"Mo": {"Vzz_1e21_V_per_m2": -3.28, "asymmetry": 0.0, "Vzz_axis": "along c", "isotope": "95Mo", "quadrupole_coupling_size_MHz": 1.74, "highest_NQR_line_MHz": 0.523}, "Ru1": {"Vzz_1e21_V_per_m2": -1.1, "asymmetry": 0.0, "isotope": "101Ru", "quadrupole_coupling_size_MHz": 12.2, "highest_NQR_line_MHz": 3.66}, "Ru2": {"Vzz_1e21_V_per_m2": 1.58, "asymmetry": 0.19, "isotope": "101Ru", "quadrupole_coupling_size_MHz": 17.6, "highest_NQR_line_MHz": 5.25}, "Ru3": {"Vzz_1e21_V_per_m2": 3.14, "asymmetry": 0.9, "isotope": "101Ru", "quadrupole_coupling_size_MHz": 34.9, "highest_NQR_line_MHz": 9.38}}}, "structure": {"cell": {"a": 5.436, "c": 4.293}, "sites": [["Mo", "1a", 0, 0, 0], ["Ru", "1d", "1/3", "2/3", 0.5], ["Ru", "3j", 0.497, 0.503, 0], ["Ru", "3k", 0.8311, 0.1689, 0.5]], "relaxed_in": "r²SCAN", "starting_structure": "an ordered model of a disordered alloy, made by putting other elements into a structure from the Materials Project or the Crystallography Open Database and relaxing it with the learned potential PET-OMat"}, "ground_state": {"method": "r²SCAN", "program": "dft", "energy_above_hull_meV_per_atom": 0, "magnetic_order": "none"}, "notes_on_the_results": {"notes": ["By Löwdin's projections, Mo's d orbitals hold 5.18 electrons, and dxy + dx²−y² − (dxz + dyz)/2 − dz² is −0.05, with z along the axis of Vzz. These counts move charge from anions to cations, so they compare only between sites with like neighbours, and to about 0.03 electron. A positive imbalance makes Vzz more positive, but uneven p orbitals, which aren't counted, often outweigh it.", "At Ru1, Ru2 and Ru3, a coarser mesh of k-points may change the gradient by up to a quarter, or by 0.04 × 10²¹ V/m² where it is small.", "Where the asymmetry is near 1, Vzz's sign and axis say little."]}, "run_times": {"this_property": ["r²SCAN single point with electric field gradients (8 atoms, 4,275 k-points): 16 s on 16 vCPUs (AMD EPYC).", "r²SCAN single point with electric field gradients (8 atoms, 2,160 k-points): 39 s on 4 vCPUs (AMD EPYC).", "r²SCAN single point (8 atoms, 972 k-points): 17 s on 4 vCPUs (AMD EPYC).", "Together these used 8.0 vCPU-minutes."]}}